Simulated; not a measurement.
{"formula": "Bi2WO6", "space_group": "Cmc2_1", "property": "band gap under pressure", "method": {"name": "r²SCAN, from cells of slightly less and more volume with the shape and atoms relaxed, at 0 K", "program": "dft", "known_error": "In our tests of r²SCAN on nine mostly stiff crystals without moments, the gap's dE/d ln V was on average 1.0 eV from the measured one and its dE/dP 7 meV per GPa, though a soft crystal's error per GPa can be many times that."}, "notes": ["The slopes leave out spin–orbit coupling, which can change them.", "The remaining notes are on the crystal's structure and ground state.", "With spin–orbit coupling a gap in r²SCAN is usually too narrow, so it needn't be nearer the real one than the gap without."], "caution": "Some of these results are doubtful; see the notes after them.", "structure": {"cell": {"a": 16.478, "b": 5.446, "c": 5.477}, "sites": [["Bi", "8b", 0.1728, 0.2444, 0], ["W", "4a", 0, 0.2563, 0.4631], ["O", "4a", 0, 0.0557, 0.7209], ["O", "4a", 0, 0.454, 0.1211], ["O", "8b", 0.111, 0.2389, 0.3927], ["O", "8b", 0.2499, 0.4963, 0.2085]], "relaxed_in": "r²SCAN", "starting_structure": "a calculated one from the Open Quantum Materials Database"}, "values": {"gap_slope_with_pressure_meV_per_GPa": -74.3, "gap_slope_with_log_volume_eV": 4.08, "least_direct_gap_slope_with_log_volume_eV": 3.82, "hydrostatic_bulk_modulus_GPa": 54.8}, "ground_state": {"method": "r²SCAN", "program": "dft", "energy_above_hull_meV_per_atom": 6, "band_gap_eV": 2.77, "band_gap_with_spin_orbit_eV": 2.64, "magnetic_order": "none"}, "notes_on_the_results": {"notes": ["With 2% less and more volume (steps of 0.02 in ln V), and the shape and atoms relaxed, the pressure changes by +1.21 and −0.99 GPa, which is a bulk modulus of 54.8 GPa. Each 1% of volume changes a by 0.28%, b by 0.29% and c by 0.43%.", "The r²SCAN gap changes by −87 meV when squeezed and by +76 meV when stretched, so dE/d ln V is 4.08 eV and dE/dP is −74.3 meV per GPa.", "The least direct gap changes by −80 meV when squeezed and by +73 meV when stretched, so its dE/d ln V is 3.82 eV and its dE/dP is −69.6 meV per GPa.", "Its elastic constants didn't settle whether the structure is mechanically stable, and these results are for it with its symmetry kept.", "The remaining notes are on the crystal's structure and ground state.", "The crystal's relaxation began in space group P2_1 with 18 atoms in the primitive cell, and ended within 0.03 Å of the higher symmetry of space group Cmc2_1.", "The crystal lies 6 meV per atom above another structure of this formula, a measured one (COD 2108252) in space group Pca2_1.", "Without spin–orbit coupling, a wide gap in r²SCAN of an oxide of Bi is typically within about 10% of the measured edge of absorption."]}, "run_times": {"this_property": ["r²SCAN relaxation in a fixed cell, 9 runs (18 atoms, 180 k-points): from 10 s (1 step) to 65 s (8 steps) on 16 vCPUs (AMD EPYC), summing to 6.1 min.", "r²SCAN single point with band energies, 3 runs (18 atoms, 36 k-points): from 7 s (bands at 51 k-points) to 13 s (bands at 47 k-points) on 16 vCPUs (AMD EPYC), summing to 30 s.", "Together these used 1.8 vCPU-hours."]}}